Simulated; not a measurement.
{"formula": "Ca2(PO4)Cl", "space_group": "Pbcm", "property": "Seebeck coefficient against doping and temperature", "of": {"carriers": "electrons"}, "method": {"name": "Boltzmann equation at a constant relaxation time, on HSE06's bands with spin–orbit coupling, as our own script fitted them to its levels and r²SCAN's", "program": "The DFT code and BoltzTraP2 26.3.1", "known_error": "In our only tests with gaps over 1 eV in r²SCAN, on three oxides and TiCoSb, whose gaps reach 2.2 eV, it fell short of all 14 measured coefficients, typically by a third. Our checks add no k-points between the lines that a note describes, so a value can occasionally be off by several times what they show, above all where many bands cross near an edge, as in a supercell."}, "notes": ["Each mass is that of one parabolic band with as many electrons and the same conductivity or Seebeck coefficient.", "The values without an axis are for grains of all orientations side by side.", "While one sign of carrier conducts, the coefficient depends on how the relaxation time changes with energy, and not on its length. The second set of values has scattering in proportion to the density of states, which in doped crystals missed measurements by more, nearly always falling short, and sometimes had the wrong sign.", "The highest power factor is sought among the dopings of 10¹⁷ to 10²¹ per cm³ that give the coefficient the carriers' own sign, and leave the Fermi level within 0.5 eV of the gap.", "Doping only moves the Fermi level in the static crystal's bands, which is crude at 10²¹ per cm³. Phonon drag and polarons are left out, and whether the crystal can be so doped or so heated isn't calculated.", "The remaining notes are on the crystal's structure and ground state.", "The gap in r²SCAN is typically 20 to 30% too narrow, by our tests."], "caution": "Some of these results are doubtful; see the notes after them.", "structure": {"cell": {"a": 6.169, "b": 6.984, "c": 10.798}, "sites": [["Ca", "4c", 0.1323, 0.25, 0], ["Ca", "4d", 0.37, 0.5286, 0.25], ["P", "4c", 0.6358, 0.25, 0], ["O", "8e", 0.217, 0.576, 0.0231], ["O", "8e", 0.4878, 0.2284, 0.6151], ["Cl", "4d", 0.0124, 0.2878, 0.25]], "relaxed_in": "r²SCAN", "starting_structure": "a measured one from the Crystallography Open Database"}, "values": {"net_doping_per_cm3": [1e+18, 1e+19, 1e+20, 1e+21], "seebeck_coefficient_microvolt_per_K": {"300 K": [-404, -214, -70, null], "600 K": [-495, -300, -126, null], "900 K": [-549, -352, -168, null]}, "seebeck_coefficient_with_scattering_by_density_of_states_microvolt_per_K": {"300 K": [-359, -172, -43, null], "600 K": [-446, -251, -85, null], "900 K": [-496, -300, -119, null]}, "seebeck_coefficient_by_axis_microvolt_per_K": {"a": {"300 K": [-404, -214, -70, null], "600 K": [-496, -300, -126, null], "900 K": [-550, -353, -169, null]}, "b": {"300 K": [-405, -215, -70, null], "600 K": [-497, -301, -127, null], "900 K": [-552, -355, -171, null]}, "c": {"300 K": [-403, -213, -68, null], "600 K": [-493, -298, -124, null], "900 K": [-546, -349, -164, null]}}, "conductivity_over_relaxation_time_1e18_per_ohm_m_s": {"300 K": [0.055, 0.54, 5.1, null], "600 K": [0.053, 0.52, 5.0, null], "900 K": [0.05, 0.5, 4.8, null]}, "conductivity_over_relaxation_time_by_axis_1e18_per_ohm_m_s": {"a": {"300 K": [0.058, 0.58, 5.4, null], "600 K": [0.056, 0.55, 5.3, null], "900 K": [0.053, 0.53, 5.1, null]}, "b": {"300 K": [0.057, 0.56, 5.4, null], "600 K": [0.055, 0.54, 5.2, null], "900 K": [0.052, 0.52, 5.0, null]}, "c": {"300 K": [0.05, 0.5, 4.6, null], "600 K": [0.047, 0.47, 4.4, null], "900 K": [0.044, 0.44, 4.2, null]}}, "fermi_level_above_the_conduction_band_bottom_eV": {"300 K": [-0.06, 0.01, 0.15, null], "600 K": [-0.17, -0.04, 0.13, null], "900 K": [-0.3, -0.12, 0.1, null]}, "conductivity_mass_in_electron_masses": {"300 K": [0.51, 0.52, 0.55, null], "600 K": [0.54, 0.54, 0.57, null], "900 K": [0.56, 0.57, 0.59, null]}, "seebeck_mass_in_electron_masses": {"300 K": [0.5, 0.5, 0.51, null], "600 K": [0.51, 0.51, 0.52, null], "900 K": [0.51, 0.51, 0.52, null]}, "highest_power_factor_over_relaxation_time_1e10_W_per_m_K2_s": {"300 K": 2.9, "600 K": 7.9, "900 K": 14}, "doping_at_that_power_factor_per_cm3": {"300 K": 3e+19, "600 K": 9e+19, "900 K": 1e+20}, "seebeck_coefficient_at_that_power_factor_microvolt_per_K": {"300 K": -131, "600 K": -136, "900 K": -142}, "gap_of_these_bands_eV": 7.01}, "ground_state": {"method": "r²SCAN", "program": "dft", "energy_above_hull_meV_per_atom": 0, "magnetic_order": "none"}, "notes_on_the_results": {"notes": ["The bands are r²SCAN's, corrected by a fit to HSE06's own levels at 47 k-points. Near the edges the fit misses a point that is left out of it by about 9 meV, on average.", "The bands have a gap of 7.01 eV, against a gap of 6.12 eV in r²SCAN with spin–orbit coupling.", "Within 0.3 eV of their bottom, the conduction bands have minima at Γ (one valley).", "The sums count the calculated bands' states within 1.2 eV of the band edges, with BoltzTraP2's limit on the Fermi function's argument (fd._FD_XMAX) set to 60. For the second set, our script finds the mean squared velocity at each energy in bins of 0.005 meV, on up to eight randomly shifted k-meshes.", "BoltzTraP2 interpolated the bands from 240 k-points that symmetry leaves distinct, and misses further points near the edges by about 1 meV. The crystal's lattice planes lie up to 10.8 Å apart, so each k-point near a band edge was put on a line of 12 across the zone, at right angles to those planes. As a check, the sums were repeated with lines of half as many, and with a Fourier series that is smoother from one line to the next, each time with other random shifts. That changes the given tables of Seebeck coefficients and conductivities by 4% or less, with a coefficient's size taken as at least 86 μV/K and at most 500.", "A null Seebeck coefficient at one doping is where the Fermi level would lie over 0.5 eV beyond the gap, which wasn't calculated."]}, "run_times": {"this_property": ["r²SCAN+SOC single point with band energies, 7 runs (32 atoms, 24 k-points): from 18 s (bands at 4 k-points) to 96 s (bands at 24 k-points) on 16 vCPUs, summing to 5.2 min.", "Gaussian-process model of a hybrid's correction to the bands, 4 runs: 1 to 3 s each on 4 vCPUs, summing to 7 s.", "HSE06+SOC single point with band energies, 6 runs (32 atoms, 8 k-points, light settings): from 59 s (bands at 6 k-points) to 6.6 min (bands at 9 k-points) on 32 vCPUs, summing to 14 min.", "r²SCAN+SOC single point with band energies, 3 runs (32 atoms, 24 k-points): from 78 s (bands at 46 k-points) to 2.9 min (bands at 47 k-points) on 16 vCPUs (Intel Xeon), summing to 6.6 min.", "BoltzTraP2, band interpolation and Boltzmann transport, 3 runs (32 atoms, 20 bands): from 29 s to 29 s (both of those: 240 irreducible k-points) on 4 vCPUs (AMD EPYC), summing to 87 s.", "BoltzTraP2, band interpolation and search for valleys (32 atoms, 20 bands, 107 irreducible k-points): 4 s on 4 vCPUs (AMD EPYC).", "Together these used 11 vCPU-hours."]}}